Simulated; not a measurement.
{"formula": "MnF2", "space_group": "P4_2/nmc", "property": "lattice thermal conductivity", "of": {"temperature_K": 300}, "method": {"name": "harmonic phonons by finite displacements in r²SCAN+U", "program": "Our DFT code for the forces and phonopy 4.13 for the interpolation, with our own scripts for the force constants and sums", "known_error": "In our tests of r²SCAN, 11 of 136 crystals with a measured structure had an imaginary mode, and in 7 crystals whose lowest mode was at 20i to 73i cm⁻¹, VASP's lay within 9 cm⁻¹ of it."}, "notes": ["Its magnetic state has less symmetry than its space group, as has any distortion that comes with it, which can split modes, and where it makes two kinds of one named point, the softer is listed.", "The remaining notes are on the crystal's structure and ground state.", "In our tests on five chlorides and bromides, the gap in r²SCAN with a U was up to 1.5 eV too narrow. We have tested no fluoride, whose gap may be several eV too narrow.", "r²SCAN+U can choose the wrong magnetic order, or give one to a crystal that really has none."], "caution": "Some of these results are doubtful; see the notes after them.", "structure": {"origin_choice": 2, "cell": {"a": 3.662, "c": 5.238}, "sites": [["Mn", "2a", 0.75, 0.25, 0.75], ["F", "4d", 0.25, 0.25, 0.0369]], "relaxed_in": "r²SCAN+U (U = 1.7 eV on Mn)", "starting_structure": "a calculated one from the Open Quantum Materials Database"}, "values": {"conductivity_W_per_m_K": null}, "ground_state": {"method": "r²SCAN+U", "program": "our DFT code", "energy_above_hull_meV_per_atom": 25, "magnetic_order": "antiferromagnetic"}, "notes_on_the_results": {"notes": ["No conductivity was calculated, since the Boltzmann equation needs every phonon to be real.", "There are imaginary modes at 3 of the 7 wavevectors that were calculated. The lowest calculated mode is 59i cm⁻¹ at A. It has 67% of its kinetic energy on F and 33% on Mn. F moves furthest. So the crystal would distort at 0 K, unless zero-point motion prevents it. Heat can make such a structure stable, which harmonic phonons can't show.", "The remaining notes are on the crystal's structure and ground state.", "The crystal lies 25 meV per atom above another structure of this formula, a measured one (COD 9007535) in space group P4_2/mnm."]}, "run_times": {"this_property": ["Our DFT code, r²SCAN+U single point (12 atoms, 128 k-points, spin-polarised): 14 s on 4 vCPUs (Intel Xeon).", "Our DFT code, r²SCAN+U single point, 34 runs (spin-polarised): from 8 s (12 atoms, 128 k-points) to 84 s (24 atoms, 64 k-points) on 16 vCPUs (Intel Xeon), summing to 17 min.", "Our DFT code, PBEsol+U single point, 2 runs (12 atoms, spin-polarised): 7 s (75 k-points) and 12 s (245 k-points) on 4 vCPUs (Intel Xeon).", "Our DFT code, PBEsol+U relaxation (12 atoms, 75 k-points, spin-polarised, 5 steps): 12 s on 4 vCPUs (Intel Xeon).", "Our DFT code, PBEsol+U single point with band energies (12 atoms, 245 k-points, bands at 75 k-points, spin-polarised): 13 s on 16 vCPUs (Intel Xeon).", "Our DFT code, PBEsol+U single point with band energies (12 atoms, 245 k-points, bands at 3 k-points, spin-polarised): 10 s on 4 vCPUs (Intel Xeon).", "Our DFT code, PBEsol+U DFPT permittivity and Born charges with their ground state (12 atoms, 75 k-points, further k-points of its own for the field's response, spin-polarised): 15 s on 16 vCPUs (Intel Xeon).", "phonopy, phonon spectrum and thermal properties from given force constants (6 atoms): 2 s on 4 vCPUs (AMD EPYC).", "phonopy, phonon density of states from given force constants (6 atoms): 2 s on 4 vCPUs (AMD EPYC).", "Together these used 4.7 vCPU-hours."]}}